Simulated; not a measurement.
{"formula": "RbAuCl2", "space_group": "R-3m", "property": "electric field gradients and quadrupole couplings", "method": {"name": "r²SCAN+rVV10", "program": "dft", "known_error": "These runs use's own PAW data, which differ from the ground state's."}, "notes": ["The gradients are for atoms at rest. Vzz is the tensor's principal value of largest size. A coupling is the size of eQVzz/h, for the isotope's tabulated quadrupole moment Q (Stone, IAEA, INDC(NDS)-0833, 2021).", "Spin–orbit coupling is left out, which can move the gradients at and beside Au. In our tests it moved some heavy elements' by next to nothing, and Bi's in Bi₂Se₃ by over half.", "The remaining notes are on the crystal's structure and ground state.", "In our tests on compounds of Rh, Ir, Pd, Pt or Au with oxygen or a halogen, the gap in r²SCAN+rVV10 was typically 30 to 50% narrower than HSE06's, which may itself be too wide.", "With spin–orbit coupling a gap in r²SCAN+rVV10 is usually too narrow, so it needn't be nearer the real one than the gap without."], "values": {"sites": {"Rb": {"Vzz_1e21_V_per_m2": 3.41, "asymmetry": 0.0, "isotope": "87Rb", "quadrupole_coupling_size_MHz": 11.0, "highest_NQR_line_MHz": 5.5}, "Au": {"Vzz_1e21_V_per_m2": -39.7, "asymmetry": 0.0, "Vzz_axis": "along c (towards a neighbouring Cl)", "isotope": "197Au", "quadrupole_coupling_size_MHz": 525, "highest_NQR_line_MHz": 263}, "Cl": {"Vzz_1e21_V_per_m2": 17.2, "asymmetry": 0.0, "isotope": "35Cl", "quadrupole_coupling_size_MHz": 33.9, "highest_NQR_line_MHz": 17.0}}}, "structure": {"cell": {"a": 5.136, "c": 21.629}, "sites": [["Rb", "3a", 0, 0, 0], ["Au", "3b", 0, 0, 0.5], ["Cl", "6c", 0, 0, 0.3952]], "relaxed_in": "r²SCAN+rVV10", "starting_structure": "a calculated one from the Alexandria database"}, "ground_state": {"method": "r²SCAN+rVV10", "program": "dft", "energy_above_hull_meV_per_atom": 136, "magnetic_order": "none"}, "notes_on_the_results": {"notes": ["By Löwdin's projections in the DFT code, Au's d orbitals hold 9.69 electrons, and dxy + dx²−y² − (dxz + dyz)/2 − dz² is +0.29, with z along the axis of Vzz. These counts move charge from anions to cations, so they compare only between sites with like neighbours, and to about 0.03 electron. A positive imbalance makes Vzz more positive, but uneven p orbitals, which aren't counted, often outweigh it.", "The gradient at Au is less sure than the known error says. Those of linear gold(I) were 11 to 38% too small, and those of square-planar gold(III) up to 1.9 mm/s off, most of all where the measured one is near zero."]}, "run_times": {"this_property": ["r²SCAN+rVV10 single point with electric field gradients (4 atoms, 256 k-points): 15 s on 4 vCPUs (Intel Xeon).", "r²SCAN+rVV10 single point (4 atoms, 256 k-points): 8 s on 4 vCPUs (AMD EPYC).", "Together these used 92 vCPU-seconds."]}}